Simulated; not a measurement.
{"formula": "LaY2Al", "space_group": "Immm", "property": "magnetic ground state among collinear orders", "method": {"name": "r²SCAN", "program": "dft", "known_error": "On metals with no moment on V to Ni or in an f shell in our tests, it told rightly whether a magnet has a net moment or is an antiferromagnet in 4 of 7, gave moments to 7 of 18 that have no magnetic order, and made weak magnets' moments several times too large. Its competing phases and elements may have used any of our builds. Put on one zero, their energies agreed within 0.13 meV per atom in nine of ten, but about one magnetic run in fifty ended in another state."}, "notes": ["The moments are spins alone, and a site's is that within a sphere whose radius is about 0.4 of its atom's shortest bond.", "This is the lowest state found from 19 collinear starts."], "caution": "Some of these results are doubtful; see the notes after them.", "structure": {"cell": {"a": 3.811, "b": 5.562, "c": 11.448}, "sites": [["La", "2a", 0, 0, 0], ["Y", "4j", 0.5, 0, 0.2879], ["Al", "2c", 0.5, 0.5, 0]], "relaxed_in": "r²SCAN", "starting_structure": "a calculated one from the Alexandria database"}, "values": {"magnetic_order": "antiferromagnetic", "kind_of_order_is_decided_in_this_method": true, "net_moment_μB_per_formula_unit": 0.0, "site_moments_μB": {"Y": [0.09, -0.09]}}, "ground_state": {"method": "r²SCAN", "program": "dft", "energy_above_hull_meV_per_atom": null}, "notes_on_the_results": {"notes": ["The spin density's absolute value adds up to 0.67 μB per formula unit, and the moments within atomic spheres, without their signs, to 0.18. Before it's relaxed, this state lies 1.5 meV per atom below the one without spin, and 1.4 on a finer k-mesh. DFT often gives a metal weak moments that the real one lacks, so this one's may not be real.", "In its magnetic order, a distortion strains the crystal by up to 0.2%, which is averaged out in the structure that is given.", "The energy above the hull has no value, since the competing phases weren't searched for spins that no one atom holds, which could lower them too. Another structure of this formula, one from Alexandria in space group P4/mmm, lies 17 meV per atom below the crystal's state without spin."]}}